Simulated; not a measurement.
{"formula": "La4InCl5", "space_group": "C2/m", "property": "relaxed structure and formation energy", "method": {"name": "r²SCAN+rVV10", "program": "dft"}, "notes": ["The hull is built from a list of measured and predicted phases of these elements, in the same method. Most of those were relaxed by a learned potential and then loosely by DFT, which in a few left the potential's cell as it was.", "A label such as La1 counts that element's sites, in the structure's order.", "The formation energy is relative to double hcp La, fcc In and Cl₂ molecules.", "Our list of phases has no other structure of this formula, so none was compared.", "Without a U, r²SCAN+rVV10 can turn an insulating oxide or halide with moments into a metal.", "r²SCAN+rVV10 can give a metal moments that are too large, or that the real one lacks, and can choose the wrong order."], "caution": "Some of these results are doubtful; see the notes after them.", "values": {"formation_energy_eV_per_atom": -1.974, "energy_above_hull_meV_per_atom": 102, "cohesive_energy_eV_per_atom": 4.59, "band_gap_eV": 0.0, "states_at_fermi_level_per_eV_per_atom": 0.1, "unenhanced_sommerfeld_coefficient_mJ_per_K2_per_mol_of_atoms": 0.23, "density_g_per_cm3": 4.61, "volume_Å3_per_atom": 30.56, "magnetic_order": "antiferromagnetic", "kind_of_order_is_decided_in_this_method": true, "net_moment_μB_per_formula_unit": 0.0, "dimensions_of_bonding": 3, "is_polar": false, "nearest_neighbours_Å": {"La–Cl": 2.88, "La–In": 3.11}, "neighbours": {"La1": "5 Cl (2 at 2.97, 1 at 3.01 and 2 at 3.03 Å), 1 In at 3.15 Å and 4 La (2 at 3.72 and 2 at 4.00 Å)", "La2": "4 Cl (1 at 2.88, 2 at 2.97 and 1 at 3.01 Å), 2 In at 3.11 Å and 2 La at 4.00 Å", "In": "6 La (4 at 3.11 and 2 at 3.15 Å) [octahedron, angles 80 to 100°]", "Cl1": "4 La at 2.97 Å", "Cl2": "4 La (2 at 3.01 and 2 at 3.03 Å)", "Cl3": "3 La (1 at 2.88 and 2 at 2.97 Å)"}, "lowest_mixture_of_other_formulas": [{"formula": "LaCl3", "space_group": "P6_3/m", "share_of_atoms": 0.467, "formation_energy_eV_per_atom": -2.871, "structure_is_from": "the Materials Project"}, {"formula": "La5In3Cl", "space_group": "P6_3/mcm", "share_of_atoms": 0.3, "formation_energy_eV_per_atom": -0.934, "structure_is_by_analogy": true}, {"formula": "LaCl", "space_group": "P6_3/mmc", "share_of_atoms": 0.233, "formation_energy_eV_per_atom": -1.954, "structure_is_by_analogy": true}], "energy_above_that_mixture_meV_per_atom": 102}, "structure": {"cell": {"a": 18.283, "b": 4.003, "c": 8.919, "beta": 110.53}, "sites": [["La", "4i", 0.181, 0, 0.0661], ["La", "4i", 0.5306, 0, 0.283], ["In", "2a", 0, 0, 0], ["Cl", "2c", 0, 0, 0.5], ["Cl", "4i", 0.3564, 0, 0.2049], ["Cl", "4i", 0.3065, 0, 0.6799]], "relaxed_in": "r²SCAN+rVV10", "before_relaxation": {"source": "a guess, made by putting other elements into a known structure and scaling its cell", "space_group": "C2/m", "cell": {"a": 18.85, "b": 4.234, "c": 8.547, "beta": 104.67}, "sites": [["La", "4i", 0.1514, 0, 0.0944], ["La", "4i", 0.4978, 0, 0.223], ["In", "2a", 0, 0, 0], ["Cl", "2c", 0, 0, 0.5], ["Cl", "4i", 0.3295, 0, 0.1489], ["Cl", "4i", 0.3363, 0, 0.6558]]}}, "notes_on_the_results": {"notes": ["DFT reaches this structure both by itself and after a learned potential has taken the relaxation's first steps. No distortion of lower symmetry was looked for, except any that an order of spins or orbitals brings, so the crystal may be unstable against one.", "The states at the Fermi level are averaged over about 0.1 eV. Its bands overlap so little that this average may be what gives it most of them, so they and the Sommerfeld coefficient are only rough.", "The crystal's relaxation moved far from the starting structure.", "Through its 5 Cl, La1 shares edges with 4 La, and corners with 5 La (La–Cl–La 96 to 170°). Through its 4 Cl, La2 shares an edge with 1 La, and corners with 9 La (La–Cl–La 85 to 180°). That count leaves out In.", "It has no gap, as the valence and conduction bands overlap, by at least 0.16 eV."], "on_the_method": {"known_error": "On compounds with a large volume per atom in our tests, it missed measured formation enthalpies by 0.06 eV per atom and volumes by 1.7% on average. Its competing phases and elements may have used any of our builds. Put on one zero, their energies agreed within 0.13 meV per atom in nine of ten, but about one magnetic run in fifty ended in another state."}}, "run_times": {"relaxation_and_ground_state": ["The learned potential PET-MAD, first guess at the structure, which DFT may not use (10 atoms): 32 s on 4 vCPUs (Intel Xeon).", "r²SCAN+rVV10 single point, 3 runs (10 atoms): from 9 s (64 k-points, light settings) to 26 s (36 k-points, spin-polarised) on 4 vCPUs (Intel Xeon), summing to 61 s.", "r²SCAN+rVV10 single point, 14 runs (spin-polarised): from 6 s to 27 s (both of those: 20 atoms, 40 k-points, light settings) on 16 vCPUs, summing to 3.7 min.", "r²SCAN+rVV10 relaxation, 4 runs (10 atoms, spin-polarised): from 6 s (60 k-points, 2 steps) to 40 s (135 k-points, 6 steps) on 16 vCPUs, summing to 98 s.", "r²SCAN+rVV10 single point with band energies, 3 runs (10 atoms, 405 k-points, spin-polarised): from 25 s (bands at 21 k-points) to 1.8 min (bands at 225 k-points) on 16 vCPUs, summing to 3.7 min.", "Together these used 2.5 vCPU-hours."]}}